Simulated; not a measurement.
{"formula": "LaRhTe", "space_group": "F-43m", "property": "large polarons", "method": {"name": "r²SCAN+rVV10, by Fröhlich's model and Feynman's solution of it, from the band masses, the Born charges and the vibrations at Γ, with the response to a field in r²SCAN", "program": "dft", "known_error": "In our tests on six simple semiconductors and halides, the electrons' coupling lay within 20% of the value that follows from measurements in five (listed by Devreese, arXiv:cond-mat/0004497) and was half of it in CuCl (whose measured phonon we took from memory), and holes, edges of d or f bands and compounds of Pb, Bi or Po weren't tested."}, "notes": ["Spin–orbit coupling is left out. Where an edge is made of the levels of Te, other than s levels, it can change that carrier's mass severalfold, and the other values change with the mass.", "Masses are in electron masses, at the polar phonons' energy from each band edge, and α is the Fröhlich coupling. The model leaves out short-range forces, which can trap a carrier whatever its α.", "Here k is in the reciprocal vectors of the cell that is given.", "The remaining notes are on the crystal's structure and ground state.", "Without spin–orbit coupling, a narrow gap in r²SCAN+rVV10 of a compound of Sb, Te, Hg or Tl can be too wide as well as too narrow."], "caution": "Some of these results are doubtful; see the notes after them.", "structure": {"cell": {"a": 6.71}, "sites": [["La", "4a", 0, 0, 0], ["Rh", "4c", 0.25, 0.25, 0.25], ["Te", "4b", 0.5, 0.5, 0.5]], "relaxed_in": "r²SCAN+rVV10", "starting_structure": "a calculated one from the Alexandria database"}, "values": {"electron_frohlich_coupling": 0.412, "electron_polaron_binding_meV": 6.5, "electron_polaron_mass_m_e": 0.39, "hole_frohlich_coupling": 0.372, "hole_polaron_binding_meV": 5.9, "hole_polaron_mass_m_e": 0.33, "mean_longitudinal_polar_phonon_meV": 16}, "ground_state": {"method": "r²SCAN+rVV10", "program": "dft", "energy_above_hull_meV_per_atom": 40, "magnetic_order": "none"}, "notes_on_the_results": {"notes": ["ε∞ is 14.86 and ε₀ is 22.1, and 1/ε∞ − 1/ε₀, as a mean over directions, is 0.0220. The longitudinal polar modes that screen most lie between 13 and 21 meV.", "Electrons, at a point near k = (0.44, 0, 0): the conductivity mass is 0.36, and α uses ⟨√m⟩² = 0.40. Summed over the polar modes, α is 0.41, and with a mean phonon of 16 meV the length √(ħ/2mω) is 24.6 Å. The polaron is bound by 6.5 meV, and its mass is 0.39. With the band's anisotropy, the coupling is taken to add to the polaron's mass as α = 0.47 would in a round band. By direction and band, the masses run from about 0.26 to 1.2 or more, so one mass stands for them only roughly.", "Holes, at Γ: the conductivity mass is 0.31, and α uses ⟨√m⟩² = 0.32, over 3 bands. Summed over the polar modes, α is 0.37, and with a mean phonon of 16 meV the length √(ħ/2mω) is 27.3 Å. The polaron is bound by 5.9 meV, and its mass is 0.33. By direction and band, the masses run from about 0.10 to 1.4 or more, so one mass stands for them only roughly.", "With so narrow a calculated gap, ε∞ and a light band's mass can be far off, and the polarons' values with them.", "The remaining notes are on the crystal's structure and ground state.", "Another structure of this formula, one from Alexandria in space group P-6m2, lies 18 meV per atom below the crystal."]}, "run_times": {"this_property": ["r²SCAN+rVV10 finite-difference Γ-point phonons with their ground state (3 atoms, 7×7×7 k-mesh): 35 s on 4 vCPUs (Intel Xeon).", "r²SCAN DFPT permittivity and Born charges with their ground state (3 atoms, 7×7×7 k-mesh, further k-points of its own for the field's response): 19 s on 4 vCPUs (AMD EPYC).", "r²SCAN+rVV10 single point with band energies, 4 runs (3 atoms, 7×7×7 k-mesh): from 6 s (bands at 7 k-points) to 9 s (bands at 49 k-points) on 4 vCPUs (Intel Xeon), summing to 31 s.", "Together these used 5.7 vCPU-minutes."]}}